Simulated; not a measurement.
{"reaction": "[Ti(OH)₄(H₂O)₂] + H₃PO₄ ⇌ [TiO(HPO₄)(H₂O)₄] + H₂O", "what": "Exchange of hydroxide, oxide or water for H₃PO₄, to give Ti(IV) with 1 × phosphate, at a net charge of 0", "ligand": {"name": "phosphate", "as_a_neutral_molecule": "H₃PO₄", "SMILES_without_its_movable_protons,_and_with_its_donors_numbered": "[O-:1]P([O-:2])([O-:3])=[O:4]"}, "about": "An equilibrium in water at 25 °C and infinite dilution, of the sort that decides what wet etches, cleans and polishes dissolve and keep in solution. A complex here has one central atom, and is given in its lowest form found, with whatever number of bound waters that has. Ions and ligands are crossed to fill series, so many of these species would really precipitate, polymerise or react further, or form too slowly to be seen, and none of that is considered.", "series": ["Exchange of hydroxide, oxide or water for H₃PO₄, to give M(IV) with 1 × phosphate, at a net charge of 0", "Exchange of hydroxide, oxide or water for L, with a charge of 0, to give Ti(IV) with 1 × L, at a net charge of 0", "Exchange of hydroxide, oxide or water for H₃PO₄, to give Ti(IV) with n × phosphate, at a net charge of 0", "Exchange of hydroxide, oxide or water for H₃PO₄, to give Ti(IV) with 1 × phosphate, at a net charge of q"], "method": {"solvent": "There are two models of the water, both inside a continuum. The fuller one gives each solute 12 explicit outer waters, beyond any that are bound to its centre. The other has no outer waters. The continuum has no hydrogen bonds, and hydrates small or highly charged ions too weakly, so without outer waters a reaction that neutralises charge is often too favourable by many powers of ten.", "structures": "The learned potential OrbMol-v2, with a cheap continuum and corrections from DFT, searched the number of bound waters, the donors, the protons' places, the shape and the conformation. The lowest forms were then relaxed in B3LYP-D4 by PySCF, in C-PCM water with SMD's radii, with def2-SVP on H to F, def2-TZVP on heavier atoms (less the main groups' f functions), and diffuse functions on N, chalcogens and halogens. They were ranked by their free energy in ωB97M-V, the main method, less 8 kJ/mol for each bound water, which is our estimate of its gain from outer waters. The lowest was given outer waters, as were any close second and any likely form with one or two more bound waters, which may last only among outer ones. The lowest of those was then taken, by that method and the potential's vibrations, or by DFT's own where those were in doubt. It's used in every method. The model with no outer waters uses the form from which that cluster was begun, which needn't be its own lowest. Except under its clusters, a species is described below as it is with no outer waters.", "outer_waters": "The learned potential searched about 250 arrangements of the outer waters on that form, and B3LYP-D4 relaxed the whole of the likeliest cluster in which the solute keeps its protons and ligands. Its vibrations are from one-sided differences of DFT's forces, less the potential's estimate of their anharmonic error. A solute X has the chemical potential of X(H₂O)₁₂, less that of (H₂O)₁₂ at a twelfth of the liquid's concentration. One minimum so stands for the liquid's many arrangements. Bound waters may come off as it relaxes, which leaves more than 12 outer ones, and those further ones are subtracted at water's own chemical potential. The solute's conformation isn't searched again among the waters, so it may keep an inner hydrogen bond that they would really open. A free ligand, or an ion with only water's ligands, usually has the mean of two or three independent searches. Any CCSD(T) value with outer waters is ωB97M-V's, plus what CCSD(T) changes in the reaction without them, in which each proton is for this counted as H₃O⁺ less H₂O. There is none if a species has another form among the waters.", "free_energies": "All methods share the terms for nuclear motion: a rigid rotor with B3LYP-D4's unscaled harmonic vibrations, from differences of its forces, with Grimme's free-rotor entropy for modes under about 100 cm⁻¹. Small imaginary wavenumbers, which waters' nearly free turns often give, count as real. The terms include the spin's multiplicity and the symmetry number, which for a complex and its clusters is that of its donors on the nearest ideal polyhedron, halved if it's chiral and its ligand isn't. A linear complex has the whole molecule's, if that is larger. Other forms, conformers and orbital degeneracy aren't counted. Solutes are at 1 mol/L, and water is the pure liquid.", "stand_ins": "So it searched again, with a closed-shell element standing in for the centre, for the outer waters of [Ti(OH)₄(H₂O)₂], and for the outer waters of [TiO(HPO₄)(H₂O)₄]. DFT relaxed both results with the real element, and the second was taken if it was clearly lower or a new form.", "energies": "Final energies are single points by PySCF, in the def2-TZVPD basis with density fitting, in SMD's continuum of water at 25 °C, with SMD18's radii for Br and I and at least 2 Å for each metal. Elements past Kr have def2's scalar-relativistic core potentials, and there is no other relativity, no spin–orbit coupling and no counterpoise correction. The second continuum is C-PCM, with 1.2 times the van der Waals radii (1.32 Å for H, and at least 2.4 Å for metals) and no surface tensions. The values in a vacuum are on the same structures. There most ions with two or more negative charges don't bind their last electrons, which only the basis holds in. CCSD(T) is a composite estimate of its basis limit in a vacuum, with ωB97M-V's solvation energy added: Hartree–Fock in quadruple zeta, MP2's correlation extrapolated from triple and quadruple zeta (both by PySCF), and Psi4's DLPNO-CCSD(T) less its local MP2 in triple zeta, with its normal cut-offs, but for a tight one on pairs and looser ones on triples. The bases are jun-cc-pV(n+d)Z for H, B to F and Al to Cl, cc-pwCVnZ for the d block, and aug-cc-pwCVnZ less its highest diffuse shell for the heavier p block, with core potentials from Cu on. The d block's outer cores and the heavier p block's d shells are correlated, and other cores are frozen. On 14 small reactions of ours, the local approximation was 0.014 eV (0.6% of their mean size) from canonical CCSD(T) on average, and at most 0.04 eV (3%), and bound every complex a little too weakly. The local approximation can err more for a metal's oxo ions than for other species. On seven such reactions it was within 0.04 eV of canonical CCSD(T) for four, and off by 1.0, 2.2 and 2.3 powers of ten for the rest, the last being for HMnO₄'s pKa with no outer waters, which it puts at −2.0 against the canonical −4.3 (about 50% off).", "water": "With outer waters, a water molecule's chemical potential is the step from (H₂O)₁₂ to (H₂O)₁₃, by the means of about 16 searches of each. Without them, it's that of one molecule in the continuum, at 55.34 mol/L.", "properties": "Charges, spins and Wiberg's bond orders are of ωB97M-V's orbitals in SMD, in intrinsic atomic orbitals that are built on the free atoms' Hartree–Fock orbitals. The frontier levels are that calculation's too, where the lowest empty one is often a diffuse state, and the dipole is about the centre of mass.", "tests": "Of 464 species that were searched again with twice the starts, 13 came out over 14 kJ/mol lower with outer waters, which is 2.5 powers of ten in a constant, and 13 as much higher. The largest fall was 25 kJ/mol. Of 925 searches of outer waters on ions that had several, 1 ended over 25 kJ/mol above their middle one, or the lower of two. Such a stray is left out, but wouldn't be noticed in a complex with a ligand, which nearly always has only one. In 189 reactions with no outer waters, ωB97M-V/def2-QZVPPD was 2.9 kJ/mol from the main method on average (4.2% of their free energies' mean size). In 189 reactions with no outer waters, ωB97M-V by Psi4 was 0.9 kJ/mol from the main method on average (1.3% of their free energies' mean size).", "runs": "The runs below include those on rival forms, whose warnings needn't apply to the forms that are used."}, "results": [{"model": "with 12 outer waters", "equation": "[Ti(OH)₄(H₂O)₂] + H₃PO₄ ⇌ [TiO(HPO₄)(H₂O)₄] + H₂O", "known_error": "We found too few measured constants of this sort to check it. As a rough guide, this is the check of our binding constants. Against 553 binding constants that were measured, or follow from measured constants, ωB97M-V's values with 12 outer waters were 2.5 powers of ten off on average (50% of their mean size), with a mean error of +1.8.", "scatter": "Independent searches of one solute's outer waters scatter by about 6 kJ/mol, which here is a standard deviation of about 1.4 in the value.", "log₁₀ K of exchange": {"ωB97M-V": 7.6, "PBE0-D3(BJ)": 6.7, "r²SCAN-D4": 4.5}}, {"model": "with no outer waters", "equation": "[Ti(OH)₄(H₂O)₂] + H₃PO₄ ⇌ [TiO(HPO₄)(H₂O)₄] + H₂O", "known_error": "We found too few measured constants of this sort to check it. As a rough guide, this is the check of our binding constants. Against 553 binding constants that were measured, or follow from measured constants, ωB97M-V's values with no outer waters were 9.3 powers of ten off on average (185% of their mean size), with a mean error of +9.3.", "log₁₀ K of exchange": {"ωB97M-V": 6.8, "PBE0-D3(BJ)": 7.1, "r²SCAN-D4": 5.6, "LC-ωPBE-D3(BJ)": 8.7}, "in_another_continuum": {"ωB97M-V in C-PCM": 3.5}}], "free_energy's_parts_kJ_per_mol": {"ωB97M-V energy in a vacuum": 47.2, "ωB97M-V SMD solvation": -126.5, "B3LYP-D4 nuclear motion, with spin and symmetry": 40.6, "total with no outer waters": -38.8, "ωB97M-V change to the model with outer waters": -4.4, "total with 12 outer waters": -43.2}, "second_search": {"about": "The species were searched again, with twice the starts and other random numbers, and their outer waters once more. The record's other values are the first search's.", "equation": "[Ti(OH)₄(H₂O)] + H₃PO₄ ⇌ [TiO(HPO₄)(H₂O)₄]", "ωB97M-V's log₁₀ K of exchange": {"with 12 outer waters": 9.5, "with no outer waters": 4.9}, "ωB97M-V_free_energy_above_the_first_search's_form_with_no_outer_waters_kJ_per_mol": {"[Ti(OH)₄(H₂O)₂]": -15.9, "H₃PO₄": 0.8, "[TiO(HPO₄)(H₂O)₄]": -4.1}}, "species": [{"species": "[Ti(OH)₄(H₂O)₂]", "spin": "singlet", "coordination_number": 6, "shape": "distorted octahedral", "opposite_each_other": ["H₂O and OH", "H₂O and OH", "OH and OH"], "bonds_to_the_centre": [{"donor": "OH", "B3LYP-D4_lengths_Å": [1.843, 1.851, 1.873, 1.9], "ωB97M-V_bond_orders": [0.96, 0.92, 0.86, 0.77]}, {"donor": "H₂O", "B3LYP-D4_lengths_Å": [2.32, 2.424], "ωB97M-V_bond_orders": [0.22, 0.17]}], "ωB97M-V_charges_e": {"Ti": 1.49, "OH, on average": -0.43, "H₂O, on average": 0.12}, "most_positive_proton": {"on": "O", "ωB97M-V_charge_e": 0.427, "B3LYP-D4_bond_length_Å": 0.97}, "ωB97M-V_levels_eV": {"highest filled": -10.737, "lowest empty": 0.595}, "ωB97M-V_dipole_D": 10.85, "ωB97M-V_SMD_solvation_energy_kJ_per_mol": -156.3, "CCSD_T1_diagnostic": 0.0224, "B3LYP-D4_zero_point_energy_kJ_per_mol": 260.5, "symmetry_number": 2, "searched": {"relaxations by the learned potential": 264, "constitutions ranked by DFT": 17, "forms that DFT began to relax": 7}, "other_forms": [{"form": "[Ti(OH)₄]", "spin": "singlet", "shape": "tetrahedral", "donors": {"OH": 4}, "free_energy_above_it_with_no_outer_waters_kJ_per_mol": {"ωB97M-V": -23.2, "PBE0-D3(BJ)": -31.7, "r²SCAN-D4": -17.3, "LC-ωPBE-D3(BJ)": -33.4}}, {"form": "[Ti(OH)₄(H₂O)]", "spin": "singlet", "shape": "trigonal bipyramidal", "donors": {"OH": 4, "H₂O": 1}, "free_energy_above_it_with_no_outer_waters_kJ_per_mol": {"ωB97M-V": -15.1, "PBE0-D3(BJ)": -18.9, "r²SCAN-D4": -11.7, "LC-ωPBE-D3(BJ)": -19.8}}], "forms_compared_with_outer_waters": {"about": "Each is from its own search, and as DFT left it. Their free energies are by ωB97M-V and the learned potential's vibrations, and are unsure by about 10 kJ/mol. ", "forms": [{"form": "[Ti(OH)₄(H₂O)₂]", "spin": "singlet", "shape": "octahedral", "donors": {"OH": 4, "H₂O": 2}, "free_energy_kJ_per_mol": 0}, {"form": "[Ti(OH)₄(H₂O)]", "spin": "singlet", "shape": "trigonal bipyramidal", "donors": {"OH": 4, "H₂O": 1}, "free_energy_kJ_per_mol": 0}, {"form": "[Ti(OH)₄]", "spin": "singlet", "shape": "tetrahedral", "donors": {"OH": 4}, "free_energy_kJ_per_mol": 4}]}, "its_clusters_with_outer_waters": [{"hydrogen_bonds_given_to_the_outer_waters": 8, "hydrogen_bonds_taken_from_them": 6, "ωB97M-V_charge_on_them_e": 0.03, "B3LYP-D4_bonds_to_the_centre_Å": {"OH": [1.845, 1.846, 1.859, 1.969], "H₂O": [2.232, 2.536]}, "ωB97M-V_chemical_potential_less_that_with_no_outer_waters_kJ_per_mol": 7.1}, {"hydrogen_bonds_given_to_the_outer_waters": 6, "hydrogen_bonds_taken_from_them": 6, "ωB97M-V_charge_on_them_e": 0.01, "B3LYP-D4_bonds_to_the_centre_Å": {"OH": [1.823, 1.834, 1.872, 1.958], "H₂O": [2.372, 2.415]}, "ωB97M-V_chemical_potential_less_that_with_no_outer_waters_kJ_per_mol": -1.8}]}, {"species": "H₃PO₄", "spin": "singlet", "the_ligands'_movable_protons_are_on": {"phosphoryl O": 3}, "most_positive_proton": {"on": "O", "ωB97M-V_charge_e": 0.447, "B3LYP-D4_bond_length_Å": 0.974}, "ωB97M-V_most_negative_donor's_charge_e": -1.07, "ωB97M-V_levels_eV": {"highest filled": -11.411, "lowest empty": 0.732}, "ωB97M-V_dipole_D": 5.22, "ωB97M-V_SMD_solvation_energy_kJ_per_mol": -77.8, "CCSD_T1_diagnostic": 0.0125, "B3LYP-D4_zero_point_energy_kJ_per_mol": 125.3, "symmetry_number": 1, "searched": {"relaxations by the learned potential": 176, "constitutions ranked by DFT": 1, "forms that DFT began to relax": 5}, "its_clusters_with_outer_waters": [{"hydrogen_bonds_given_to_the_outer_waters": 3, "hydrogen_bonds_taken_from_them": 3, "ωB97M-V_charge_on_them_e": 0.23, "ωB97M-V_chemical_potential_less_that_with_no_outer_waters_kJ_per_mol": -22.8}, {"hydrogen_bonds_given_to_the_outer_waters": 3, "hydrogen_bonds_taken_from_them": 5, "ωB97M-V_charge_on_them_e": 0.2, "ωB97M-V_chemical_potential_less_that_with_no_outer_waters_kJ_per_mol": -31.6}, {"hydrogen_bonds_given_to_the_outer_waters": 3, "hydrogen_bonds_taken_from_them": 4, "ωB97M-V_charge_on_them_e": 0.23, "ωB97M-V_chemical_potential_less_that_with_no_outer_waters_kJ_per_mol": -32.0}]}, {"species": "[TiO(HPO₄)(H₂O)₄]", "spin": "singlet", "coordination_number": 6, "shape": "distorted octahedral", "opposite_each_other": ["H₂O and H₂O", "H₂O and O", "H₂O and phosphoryl O of HPO₄"], "bonds_to_the_centre": [{"donor": "phosphoryl O of HPO₄", "B3LYP-D4_lengths_Å": [1.913], "ωB97M-V_bond_orders": [0.69]}, {"donor": "O", "B3LYP-D4_lengths_Å": [1.639], "ωB97M-V_bond_orders": [1.97]}, {"donor": "H₂O", "B3LYP-D4_lengths_Å": [2.093, 2.096, 2.125, 2.358], "ωB97M-V_bond_orders": [0.38, 0.37, 0.33, 0.17]}], "ωB97M-V_charges_e": {"Ti": 1.41, "HPO₄": -1.36, "H₂O, on average": 0.15, "O": -0.64}, "the_ligands'_movable_protons_are_on": {"phosphoryl O": 1}, "most_positive_proton": {"on": "O", "ωB97M-V_charge_e": 0.451, "B3LYP-D4_bond_length_Å": 0.971}, "ωB97M-V_levels_eV": {"highest filled": -10.269, "lowest empty": 0.447}, "ωB97M-V_dipole_D": 26.6, "ωB97M-V_SMD_solvation_energy_kJ_per_mol": -329.8, "CCSD_T1_diagnostic": 0.0217, "B3LYP-D4_zero_point_energy_kJ_per_mol": 342.1, "symmetry_number": 1, "searched": {"relaxations by the learned potential": 660, "constitutions ranked by DFT": 94, "forms that DFT began to relax": 20}, "other_forms": [{"form": "[Ti(H₂PO₄)(OH)₃(H₂O)₂]", "spin": "singlet", "shape": "octahedral", "donors": {"phosphoryl O of H₂PO₄": 1, "H₂O": 2, "OH": 3}, "the_ligands'_movable_protons_are_on": {"phosphoryl O": 2}, "free_energy_above_it_with_no_outer_waters_kJ_per_mol": {"ωB97M-V": -3.3, "PBE0-D3(BJ)": -6.4, "r²SCAN-D4": -12.5, "LC-ωPBE-D3(BJ)": 3.4}}, {"form": "[Ti(HPO₄)(OH)₂(H₂O)₂]", "spin": "singlet", "shape": "octahedral", "donors": {"phosphoryl O of HPO₄": 2, "H₂O": 2, "OH": 2}, "the_ligands'_movable_protons_are_on": {"phosphoryl O": 1}, "free_energy_above_it_with_no_outer_waters_kJ_per_mol": {"ωB97M-V": -9.3, "PBE0-D3(BJ)": -11.1, "r²SCAN-D4": -14.0, "LC-ωPBE-D3(BJ)": -5.8}}], "B3LYP-D4_harmonic_wavenumbers_cm⁻¹": "50 84 105 122 137 153 156 176 196 204 209 230 233 236 264 269 274 294 322 342 346 372 388 410 418 436 484 502 514 580 613 642 695 760 770 902 983 1005 1029 1050 1191 1558 1586 1590 1603 2721 3521 3736 3744 3757 3787 3809 3818 3821", "B3LYP-D4_atoms_Å": "Ti 0.000 0.000 0.000; O -1.691 0.895 -0.040; P -2.833 1.245 0.988; O -3.520 -0.205 1.317; O -2.180 1.648 2.294; O -3.853 2.150 0.382; O 0.229 0.866 1.892; O 0.966 0.929 -0.944; O -0.474 -1.364 -1.518; O -1.178 -1.713 1.113; O 1.582 -1.260 0.653; H -4.159 -0.488 0.642; H 0.597 0.309 2.597; H -0.680 1.212 2.210; H -0.811 -2.241 -1.268; H 0.103 -1.478 -2.291; H -0.823 -2.011 1.965; H -2.086 -1.387 1.302; H 2.383 -1.320 0.107; H 1.421 -2.145 1.021", "forms_compared_with_outer_waters": {"about": "Each is from its own search, and as DFT left it. Their free energies are by ωB97M-V and the learned potential's vibrations, and are unsure by about 10 kJ/mol. ", "forms": [{"form": "[TiO(HPO₄)(H₂O)₄]", "spin": "singlet", "shape": "octahedral", "donors": {"phosphoryl O of HPO₄": 1, "H₂O": 4, "O": 1}, "the_ligands'_movable_protons_are_on": {"phosphoryl O": 1}, "free_energy_kJ_per_mol": 0}, {"form": "[Ti(H₂PO₄)(OH)₃(H₂O)₂]", "spin": "singlet", "shape": "octahedral", "donors": {"phosphoryl O of H₂PO₄": 1, "H₂O": 2, "OH": 3}, "the_ligands'_movable_protons_are_on": {"phosphoryl O": 2}, "free_energy_kJ_per_mol": 15}]}, "its_clusters_with_outer_waters": [{"hydrogen_bonds_given_to_the_outer_waters": 7, "hydrogen_bonds_taken_from_them": 6, "ωB97M-V_charge_on_them_e": 0.17, "B3LYP-D4_bonds_to_the_centre_Å": {"phosphoryl O of HPO₄": [1.932], "O": [1.644], "H₂O": [2.04, 2.098, 2.1, 2.752]}, "ωB97M-V_chemical_potential_less_that_with_no_outer_waters_kJ_per_mol": -39.6}], "the_first_cluster's_B3LYP-D4_atoms_Å": "Ti 0.000 0.000 0.000; O -1.829 0.532 0.325; P -2.736 0.993 1.520; O -3.109 -0.351 2.308; O -1.895 1.839 2.455; O -4.011 1.635 1.020; O 0.494 1.369 1.512; O 0.425 0.833 -1.352; O -0.418 -1.774 -0.916; O -0.646 -1.585 2.155; O 1.849 -0.817 0.568; H -3.968 -0.799 2.034; H 1.145 1.058 2.193; H -0.345 1.650 1.992; H -0.488 -2.586 -0.345; H 0.214 -2.031 -1.667; H -0.259 -1.378 3.038; H -1.593 -1.349 2.254; H 2.060 -1.765 0.332; H 2.130 -0.664 1.503; O -0.247 -3.824 0.814; H -0.887 -4.540 0.939; H -0.435 -3.133 1.505; O 1.392 -2.514 -2.645; H 1.843 -1.661 -2.865; H 1.925 -2.908 -1.924; O -1.687 1.056 5.042; H -1.738 1.376 4.107; H -2.620 0.815 5.244; O -5.892 1.118 3.075; H -6.056 0.198 2.800; H -5.280 1.443 2.377; O 0.209 -0.813 4.666; H 0.260 -1.442 5.400; H -0.514 -0.163 4.894; O 2.365 0.012 -3.123; H 3.236 0.184 -2.734; H 1.720 0.400 -2.485; O -5.612 0.133 -0.579; H -5.042 0.768 -0.075; H -6.463 0.584 -0.685; O 2.286 -3.360 -0.109; H 3.026 -3.836 0.299; H 1.462 -3.752 0.264; O -5.425 -1.418 1.642; H -5.607 -0.994 0.763; H -5.465 -2.376 1.498; O -3.930 4.289 0.323; H -3.941 3.337 0.585; H -3.373 4.716 0.991; O 2.215 0.072 3.106; H 1.601 -0.257 3.811; H 2.992 0.443 3.549; O -4.429 0.592 5.412; H -4.653 -0.331 5.608; H -4.920 0.796 4.579"}], "run_times": ["a search by a learned potential (OrbMol-v2, with a cheap continuum), with single points by B3LYP-D4 in C-PCM water in PySCF, 3 runs (3 to 18 atoms): 18 to 147 s each on 8 vCPUs (AMD EPYC).", "relaxation of the likeliest forms by B3LYP-D4 in C-PCM water, in PySCF, 10 runs (15 to 20 atoms): 50 to 873 s each on 8 vCPUs (AMD EPYC, Intel Xeon).", "a search by a learned potential (OrbMol-v2, with a cheap continuum), with single points and forces by B3LYP-D4 in C-PCM water in PySCF (18 atoms): 146 s on 8 vCPUs (Intel Xeon).", "relaxation of the likeliest forms by B3LYP-D4 in C-PCM water, in PySCF, 3 runs (3 to 8 atoms): 17 to 136 s each on 4 vCPUs (AMD EPYC).", "vibrations by B3LYP-D4 in C-PCM water, in PySCF, 7 runs (3 to 12 atoms): 5 to 366 s each on 4 vCPUs (AMD EPYC).", "def2-TZVPD single points in PySCF, in four functionals in SMD water, and in ωB97M-V also in C-PCM and a vacuum, 43 runs (3 to 20 atoms): 11 to 1,142 s each on 4 vCPUs (AMD EPYC, Intel Xeon).", "vibrations by B3LYP-D4 in C-PCM water, in PySCF, 8 runs (15 to 20 atoms): 193 to 588 s each on 16 vCPUs (AMD EPYC, Intel Xeon).", "a search for forms with more bound waters by a learned potential (OrbMol-v2, with a cheap continuum), with single points by B3LYP-D4 in C-PCM water in PySCF, 4 runs (18 to 23 atoms): 66 to 78 s each on 8 vCPUs (AMD EPYC, Intel Xeon).", "a search of outer waters by a learned potential (OrbMol-v2, with a cheap continuum), 20 runs (44 to 56 atoms): 400 to 1,502 s each on 32 vCPUs (AMD EPYC, Intel Xeon).", "relaxation with outer waters by B3LYP-D4 in C-PCM water, in PySCF, 36 runs (44 to 56 atoms): 397 to 1,290 s each on 16 vCPUs (AMD EPYC, Intel Xeon).", "a search of outer waters by a learned potential (OrbMol-v2, with a cheap continuum), with a closed-shell stand-in for the centre, 16 runs (45 to 56 atoms): 612 to 1,769 s each on 32 vCPUs (AMD EPYC, Intel Xeon).", "def2-TZVPD single points in PySCF, in three functionals in SMD water, 16 runs (44 to 51 atoms): 518 to 1,334 s each on 16 vCPUs (AMD EPYC, Intel Xeon).", "vibrations with outer waters by B3LYP-D4 in C-PCM water, in PySCF, 16 runs (44 to 56 atoms): 1,258 to 2,382 s each on 32 vCPUs (AMD EPYC, Intel Xeon).", "a search by a learned potential (OrbMol-v2, with a cheap continuum), with single points by B3LYP-D4 in C-PCM water in PySCF, 4 runs (8 to 20 atoms): 41 to 379 s each on 16 vCPUs (AMD EPYC, Intel Xeon).", "a search by a learned potential (OrbMol-v2, with a cheap continuum), with single points and forces by B3LYP-D4 in C-PCM water in PySCF, 5 runs (18 to 23 atoms): 271 to 782 s each on 16 vCPUs (AMD EPYC, Intel Xeon).", "def2-TZVPD single points in PySCF, in three functionals in SMD water, 4 runs (56 atoms): 1,019 to 1,243 s each on 32 vCPUs (AMD EPYC, Intel Xeon)."]}